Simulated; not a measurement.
{"material": "amorphous Sn₄₂Mg₃₀Zr₂₀Zn₈ oxide", "family": "amorphous oxide semiconductors", "design": {"base": "Sn", "second": "Mg", "second_percent": 30, "third": "Zn", "third_percent": 8, "fourth": "Zr", "fourth_percent": 20}, "nominal_atomic_percent": {"Mg": 11.45, "O": 61.83, "Sn": 16.03, "Zn": 3.05, "Zr": 7.63}, "method": "The learned potential PET-MAD-S 1.6 cooled 6 melts of about 100 atoms (starting temperature 3300 to 3700 K) at 72 to 240 K/ps, with its pressure corrected to DFT's, to 45% of their starting temperature, and then to 300 K in a few ps. r²SCAN+rVV10 then relaxed each glass's atoms and volume at 0 K. Springs kept the hot anions from pairing. So fast a quench leaves more disorder than a real glass has, and the composition may really crystallise or unmix. VASP then calculated the cells in r²SCAN+rVV10 at one k-point, without spin. A cell counts as relaxed if no force is over 0.15 eV/Å. A learned potential proposes how the ions follow a strain or a field, and directions in which it slides are pinned. That can leave one cell's modulus a fifth too high. The moduli are Voigt's averages, an upper bound. Neighbours are counted within 1.32 times the cation's usual distance to its three nearest anions, and their means are over the cations. The mean bond length averages each kind of bond's median. The formation energy is from the elements' crystals and molecules, whose runs had their own cutoff and k-meshes, with no correction. The electrons' responses are plain r²SCAN's. The spectrum is of independent electrons on a finer mesh, with the empty bands raised by HSE06's shift. Tauc's line is fitted where α is 30,000 to 200,000 per cm, and no gap is given where it ends well below the cells' lowest transitions. The index is at 633 nm, from ε∞ in a finite field, with that spectrum's dispersion.", "check_against_measurements": {"summary": "Against measurements on dense films and bulk glasses of oxides and oxynitrides, this method's mean error, and its root-mean-square error in a change, were: density 1% low and 5% (45 cases); Young's modulus 18% low and 21% (29 cases); index 1% high and 3% (34 cases); dielectric constant κ 3% low and 37% (76 cases); Tauc gap 13% low and 23% (31 cases, and 1 with no value). Over amorphous materials of all sorts, they were 1% high and 2% for 50 bond lengths, and 1% high and 13% for 53 coordination numbers. No formation energy or thermal conductivity was compared.", "properties": {"density": {"bar": "met", "least_change_taken_as_resolved": "12%"}, "Young's modulus": {"bar": "missed, with an error in a change of 21% (23% among films), against a bar of 11% and 64% for predicting no change", "least_change_taken_as_resolved": "26%"}, "refractive index": {"bar": "missed, with an error in a change of 4.1% among films, against a bar of 3.5% and 19% for predicting no change", "least_change_taken_as_resolved": "7%"}, "dielectric constant κ": {"bar": "missed, with an error in a change of 37% (45% among films), against a bar of 15% and 90% for predicting no change", "least_change_taken_as_resolved": "57%"}, "mean bond length": {"bar": "missed, with an error in a change of 2.7% among films, against a bar of 2% and 22% for predicting no change", "least_change_taken_as_resolved": "4%"}, "mean coordination number": {"bar": "missed, with an error in a change of 13% (15% among films), against a bar of 10% and 69% for predicting no change", "least_change_taken_as_resolved": "17%"}}}, "density_g_per_cm3": {"mean": 5.458, "standard_error": 0.025, "cells": 6}, "youngs_modulus_gpa": {"mean": 126.417, "standard_error": 2.484, "cells": 6}, "refractive_index": {"mean": 1.987, "standard_error": 0.008, "cells": 4}, "static_dielectric_constant": {"mean": 14.492, "standard_error": 0.389, "cells": 4}, "tauc_gap_ev": {"mean": 3.493, "standard_error": 0.045, "cells": 4}, "mean_coordination": {"mean": 5.59, "standard_error": 0.045, "cells": 6}, "mean_bond_length_angstrom": {"mean": 2.071, "standard_error": 0.004, "cells": 6}, "formation_energy_ev_per_atom": {"mean": -2.445, "standard_error": 0.009, "cells": 6}, "reuss_lower_bound_on_youngs_modulus_gpa": 119.589, "neighbours": {"Mg": {"O": {"number": 5.072, "median_distance_angstrom": 2.042}}, "O": {"Mg": {"number": 0.943, "median_distance_angstrom": 2.042}, "Sn": {"number": 1.48, "median_distance_angstrom": 2.058}, "Zn": {"number": 0.224, "median_distance_angstrom": 2.037}, "Zr": {"number": 0.803, "median_distance_angstrom": 2.138}}, "Sn": {"O": {"number": 5.719, "median_distance_angstrom": 2.058}}, "Zn": {"O": {"number": 4.611, "median_distance_angstrom": 2.037}}, "Zr": {"O": {"number": 6.478, "median_distance_angstrom": 2.138}}}, "spectrum": {"note": "Near and below the gap it includes the defect states that so fast a quench leaves.", "photon_energy_ev": [2.5, 3.0, 3.5, 4.0, 4.5, 5.0, 5.5, 6.0, 6.5], "epsilon_2": [0.0, 0.0, 0.017, 0.137, 0.439, 0.815, 1.181, 1.621, 2.222]}, "notes_on_the_results": {"remarks": ["1 of the 6 melts showed Bragg peaks at first, and ended amorphous only when cooled again, faster.", "HSE06's highest filled and lowest empty levels at Γ, which may be a defect's, lie 3.31, 3.10, 3.60, 3.22 eV apart in the cells. It puts the six levels on each side of the gap 1.14 eV further apart, on average, than r²SCAN does.", "Tauc's line is fitted to the cells' mean r²SCAN spectrum of independent electrons, raised by that much, where α is 30,000 to 200,000 cm⁻¹. α first reaches 10,000 cm⁻¹ at 3.95 eV and 100,000 cm⁻¹ at 5.10 eV.", "The cells' own indices are 2.005, 1.978, 1.969, 1.994, and those cells' mean density is 5.467 g/cm³."]}, "run_times": ["melt and quench on the learned potential PET-MAD-S 1.6 (with VASP's single points, to correct its pressure), 6 runs (97 to 102 atoms): 2,525 to 5,824 s each on 16 vCPUs (AMD EPYC, Intel Xeon).", "r²SCAN+rVV10 relaxation in VASP, 6 runs (97 to 102 atoms): 486 to 994 s each on 16 vCPUs (AMD EPYC, Intel Xeon).", "r²SCAN response to a field in VASP, 4 runs (99 to 102 atoms): 945 to 2,683 s each on 16 vCPUs (AMD EPYC, Intel Xeon).", "r²SCAN+rVV10 force constants in VASP, 4 runs (99 to 102 atoms): 1,162 to 1,701 s each on 16 vCPUs (AMD EPYC, Intel Xeon).", "r²SCAN+rVV10 elastic constants in VASP, 6 runs (97 to 102 atoms): 1,753 to 2,864 s each on 16 vCPUs (AMD EPYC, Intel Xeon).", "HSE06 levels in VASP, 4 runs (99 to 102 atoms): 178 to 342 s each on 16 vCPUs (AMD EPYC, Intel Xeon).", "r²SCAN optical spectrum in VASP, 4 runs (99 to 102 atoms): 1,201 to 2,157 s each on 16 vCPUs (AMD EPYC, Intel Xeon)."]}